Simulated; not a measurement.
{"formula": "Rb2AgAs3Se6", "space_group": "P2_1/c", "property": "point defect", "of": {"defect": "Ag vacancy"}, "method": {"name": "DD-RSH-CAM supercell at one k-point, with the atoms held where r²SCAN+rVV10 left them after a search in PBEsol, and corrected for its size", "program": "VASP 6.6.1, with our DFT code for the band gap and the permittivities, and pydefect 0.10.1 for the correction"}, "notes": ["Charges from +1 to −1 were calculated, in a supercell of 96 atoms whose images lie 14.9 Å apart. There, at one mean-value k-point, away from Γ, VASP relaxed seven defect structures with PBEsol, and then, with r²SCAN+rVV10, the best at each charge that the defect held. A relaxation stops, often at its first step in the second functional, once it is predicted to gain under 4 meV more in the first or 8 meV in the second, and that gain is counted. One that runs out of steps may have up to 50 meV left. The size correction (after Kumagai and Oba) uses a static permittivity of 8.1 to 10.9 by axis.", "VASP then ran DD-RSH-CAM on four of the defect's structures and on the perfect cell, with the atoms held. Those are the states that were stable in r²SCAN or might become so, and the hybrid hasn't tested any other charge. The valence-band top is the perfect cell's highest level, moved by r²SCAN's step from its k-point to the true top, and the gap of 2.6 eV is DD-RSH-CAM's by our DFT code. DD-RSH-CAM's share of exact exchange falls from 100% at short range to 16% at long range, which is the inverse of the crystal's electronic permittivity, and is half way between at 0.4 Å.", "The remaining notes are on the crystal's structure and ground state.", "r²SCAN+rVV10 puts Cu's and Ag's filled d levels too high, so such a compound's gap is typically 0.6 to 1.1 eV too narrow, and can close."], "values": {"host_band_gap_eV": 2.63, "stable_charges": [0, -1], "further_charges_may_be_stable": true, "transition_levels": [{"charges": "0/-1", "above_valence_band_eV": 0.82, "below_conduction_band_eV": 1.81}]}, "structure": {"cell": {"a": 12.712, "b": 7.702, "c": 18.233, "beta": 128.44}, "sites": [["Rb", "4e", 0.0799, 0.1105, 0.2328], ["Rb", "4e", 0.2763, 0.6299, 0.6104], ["Ag", "4e", 0.0285, 0.0057, 0.425], ["As", "4e", 0.2811, 0.0905, 0.6541], ["As", "4e", 0.3399, 0.5442, 0.3684], ["As", "4e", 0.3898, 0.1613, 0.5065], ["Se", "4e", 0.0858, 0.2358, 0.0505], ["Se", "4e", 0.1578, 0.6783, 0.231], ["Se", "4e", 0.2241, 0.1051, 0.9182], ["Se", "4e", 0.2531, 0.5832, 0.9567], ["Se", "4e", 0.3855, 0.2113, 0.8086], ["Se", "4e", 0.4567, 0.2354, 0.6606]], "relaxed_in": "r²SCAN+rVV10", "starting_structure": "a measured one from the Crystallography Open Database"}, "ground_state": {"method": "r²SCAN+rVV10", "program": "our DFT code", "energy_above_hull_meV_per_atom": 0, "magnetic_order": "none"}, "notes_on_the_results": {"notes": ["As the Fermi level rises through the gap, the defect's charge goes from 0 to −1. (0/−1) lies 0.82 eV above the valence-band top and 1.81 eV below the conduction-band bottom. No positive state was found to be stable in the gap (but no starting structure put a second hole into the first one's distortion).", "Counting from the valence-band top, the study from r²SCAN+rVV10's energies, in HSE06's gap of 2.1 eV, has (0/−1) at 0.58 eV. That puts (0/−1) 1.56 eV below HSE06's conduction-band bottom. That study's energy at a charge of 0 isn't plain r²SCAN's, whose self-interaction tends to spread a carrier. The trapped hole's energy is taken from its orbital, as calculated in the same structure without that carrier.", "At a charge of −1, its 4 nearest Se (at first 2.63 to 2.77 Å away) move by up to 0.1 Å outwards and 0.3 Å inwards. At a charge of 0, with one unpaired electron and 82% of the atoms' spin on two Se, its 4 nearest Se (at first 2.63 to 2.77 Å away) move by up to 0.1 Å outwards and 0.8 Å inwards.", "With self-interaction taken out, the study in r²SCAN traps a hole 0.58 eV from the valence-band top, at a charge of 0. Methods can differ by half an eV or more on such a carrier, even on one structure."], "on_the_method": {"known_error": "This sort of defect wasn't checked systematically, but donors' levels deeper than 0.1 eV were 0.4 eV from measured ones on average, and anion vacancies' 0.2 eV."}}, "run_times": {"this_property": ["Our DFT code, r²SCAN DFPT permittivity and Born charges with their ground state (48 atoms, 12 k-points, further k-points of its own for the field's response): 3.3 min on 16 vCPUs (Intel Xeon).", "Our DFT code, RPA@r²SCAN dielectric matrix at one q-point with its ground state (48 atoms, 1 k-point, 5,833 empty bands, 100 eV screening cutoff): 20 min on 16 vCPUs (Intel Xeon).", "Our DFT code, DD-RSH-CAM single point (48 atoms, 4 k-points): 32 min on 32 vCPUs (Intel Xeon).", "Our DFT code, DD-RSH-CAM's screened stand-in single point with band energies (48 atoms, 4 k-points, bands at 3 k-points): 2.8 h on 32 vCPUs (Intel Xeon).", "Our DFT code, r²SCAN single point, 2 runs (48 atoms): 16 s (12 k-points) and 36 s (32 k-points) on 16 vCPUs (Intel Xeon).", "Our DFT code, r²SCAN single point with band energies, 4 runs (48 atoms): from 36 s (18 k-points, bands at 4 k-points) to 1.9 min (12 k-points, bands at 43 k-points) on 16 vCPUs, summing to 4.4 min.", "Our DFT code, HSE06 single point with band energies (48 atoms, 4 k-points, bands at 3 k-points): 3.0 h on 32 vCPUs (Intel Xeon).", "Our DFT code, r²SCAN DFPT Γ-point phonons, permittivity and Born charges with their ground state (48 atoms, 12 k-points, further k-points of its own for the field's response): 9.8 min on 16 vCPUs (Intel Xeon).", "pydefect, finite-size charge corrections, 17 runs: 1 to 4 s each on 4 vCPUs, summing to 39 s.", "Its runs, timed or not, include those on the perfect crystal, and the semilocal search for the defect's structures."]}}